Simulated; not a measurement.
{"kind": "the pinning of a ferroelectric domain wall by a point defect", "material": "AlN", "phase": "wurtzite (P6₃mc), whose non-polar parent has flat hexagonal layers. That phase is assumed, and needn't be the stable one, nor switch in practice", "condition": "on its own relaxed lattice", "wall": "180° wall on (10-10), the zigzag inversion boundary IDB*", "defect": "Mg in place of Al paired with O in place of N, neutral", "site": "at (0.333, 0.667, 0) and (0.333, 0.667, −0.5) of the non-polar parent's cell", "method": "Plane-wave PAW DFT at 0 K, with no applied field and no zero-point energy, in our DFT code, whose builds are named with the runs below. The main method is r²SCAN+rVV10, on whose forces the structures were relaxed. The periodic cell has 216 sites and two walls, and is 24 Å long. Its vectors are held at the clean cell's, midway through a step. The defect repeats every 9.3 Å along the wall, one to 93 Å², and every energy is for that area. One wall was put at 4 places, 2.7 Å apart. At each, the defect began on its own site, wherever the switching had carried that, and its diffusion wasn't searched. Deep in a domain the defect lies 7.2 Å or more from either wall. Each time DFT relaxed it, the learned potential PET-MAD then relaxed 11 shaken copies, and DFT tried the lowest other forms that it found, and those from the wall's other places, if any. A wall's stated distance leaves out any slide or lean of under a fifth of a step. At its lowest place, the host's moves and any empty site count from a clean cell whose wall lies only about there, which can shift them by 0.1 Å or more. A climbing elastic band joins each place to the next. It began on the clean wall's path, and on another too where PET-MAD found a lower one from other orders of the moving rows. The wall was held flat, so that all the rows of atoms in one plane reverse together, and PET-MAD proposed the band's steps. A wall that moves row by row meets lower barriers. The values in r²SCAN, PBEsol, LDA and HSE06 are single points on the main method's structures, stretched to each one's own lattice, which tend to agree better than separate relaxations would. Our DFT code's energies are on a shifted 2×2×1 k-mesh, at a cutoff of 540 eV (510 in HSE06). Its search for lower electronic states was on for each of those points, which were closed shells, without spin.", "numerical_checks": "For 55 cases in AlN, GaN and ZnO, a cell of 1.5 or 2 times the area, with longer columns, changed 54 bindings by 0.012 eV on average (7% of their mean size, and 0.15 eV at most, though some under 0.04 eV rose by half or more), and one by 0.22 eV, or 46% (GaN's N vacancy with a charge of +3, which took another form in the wider cell). But the barrier through the defect, less the clean wall's, fell in 46 of the 47 that have one, on average by about 100% of its mean size, and in nine enough to change its sign. For three defects in PbTiO₃, at 2.25 times the area, those two changes were 27% and 87%. For six at HfO₂'s Pbca wall, at twice the area, they were 7% and 104%, and for a charged vacancy the second changed sign. At another of HfO₂'s (010) walls three bindings fell by 8 to 38%, most for a charged vacancy that had held the wall partway through a step. So barriers, and such bindings, hold only for the cell that is named. Other walls of fluorites, and the niobates, hadn't been compared so. In 16 cases VASP's bindings on the same structures differed by 4% on average. Three times as many shaken copies changed none of 15 defects in AlN, HfO₂ and PbTiO₃ by over 1 meV, but shakes can miss a lower form altogether. Only fluorites can have had such starts, and the method says if they did. ", "series": ["The 180° wall on (10-10), the zigzag inversion boundary IDB*, in AlN, on its own relaxed lattice, with a defect at (0.333, 0.667, 0) and (0.333, 0.667, −0.5) of the non-polar parent's cell, in a supercell of 216 sites, changing the defect"], "lab_check": "No measured barrier or binding energy was found, nor any directly measured wall energy, so those are unchecked. The main method met five of six marks on walls' structure and gap, which were set beforehand. At GaN's (10-10) wall one domain's Ga layers lie 7.5 pm along c from the other's N layers, against a measured 8 ± 1 (7% less), and the wall expands by 4.7 pm, against 0 ± 4, which is the miss (1.7% of the planes' spacing; Labat et al., doi:10.1021/acsnano.5b03857). That plane is lower than (11-20), as is seen. The gap there is unchanged within 0.4%, where luminescence suggests a fall of 0.55% (arXiv:1607.04036). That met its mark only barely, so small changes of a gap shouldn't be trusted. In GaN with 31% Sc, the steps between facing columns are 2% larger for the metals, and 15% smaller for N, than those imaged in a film that its authors modelled at that share (arXiv:2312.08645).", "frame": "The wall lies in the xy plane, with the domain A above it and B below, and a step moves it upwards, so that B grows. From the non-polar parent, A's cations are shifted against its anions towards +x, and B's towards −x, and at a 90° wall both towards +z as well. A row is a line of atoms along x.", "meanings": "The binding energy is how far the lowest of the wall's places lies below the defect deep in the domain that it prefers. It's about zero or negative for a defect that repels the wall. The highest climb is the largest rise from any place to a later one as the wall passes, where steps beyond those calculated are taken to have the clean barrier.", "binding_energy_eV": {"r²SCAN+rVV10": -0.029, "r²SCAN": -0.029, "PBEsol": -0.026, "LDA": -0.026, "HSE06": -0.024}, "energy_deep_in_B_less_that_deep_in_A_eV": {"r²SCAN+rVV10": -0.51, "r²SCAN": -0.508, "PBEsol": -0.475, "LDA": -0.487, "HSE06": -0.512}, "clean_wall's_barrier_eV": {"r²SCAN+rVV10": 3.109, "r²SCAN": 3.11, "PBEsol": 2.868, "LDA": 2.976, "HSE06": 3.071}, "barrier_of_the_step_through_the_defect_upwards_and_downwards_eV": {"r²SCAN+rVV10": [3.208, 3.049], "r²SCAN": [3.227, 3.062], "PBEsol": [2.963, 2.817], "LDA": [3.041, 2.898], "HSE06": [3.194, 3.025]}, "highest_climb_to_pass_the_defect_upwards_and_downwards_eV": {"r²SCAN+rVV10": [3.284, 3.715], "r²SCAN": [3.289, 3.718], "PBEsol": [3.023, 3.43], "LDA": [3.127, 3.545], "HSE06": [3.242, 3.679]}, "agreement": "The methods agree on the sign of the defect's binding energy to the wall, and span 17% of the largest value. The methods include one that is about zero for the barrier of the step through the defect, as the mean of its two directions, less the clean wall's, and span 118% of the largest value. The methods agree on the sign of the highest climb to pass the defect, in the harder direction, less the clean wall's barrier, and span 8% of the largest value.", "as_the_wall_passes": {"states": ["defect deep in A", "wall 3.6 Å below the pair's middle", "top of band 1", "wall 0.9 Å below the pair's middle", "top of band 2", "wall 1.8 Å above the pair's middle", "top of band 3", "wall 4.5 Å above the pair's middle", "defect deep in B"], "energies_eV": {"r²SCAN+rVV10": [0.0, -0.078, 3.205, -0.473, 2.736, -0.313, 2.581, -0.481, -0.51], "r²SCAN": [0.0, -0.079, 3.21, -0.475, 2.752, -0.31, 2.585, -0.479, -0.508], "PBEsol": [0.0, -0.068, 2.955, -0.441, 2.522, -0.296, 2.377, -0.449, -0.475], "LDA": [0.0, -0.069, 3.058, -0.448, 2.593, -0.306, 2.472, -0.461, -0.487], "HSE06": [0.0, -0.075, 3.167, -0.488, 2.706, -0.318, 2.543, -0.484, -0.512]}}, "in_r²SCAN+rVV10": {"clean_wall_energy_mJ_per_m2": 257, "single_domain": {"lattice_Å": {"a": 3.104, "c": 4.973}, "change_of_polarisation_as_the_wall_passes_by_Berry_phases_µC_per_cm2": 269.7}, "deep_in_A": {"Mg in place of Al": {"distances_to_the_nearest_counter_ions_Å": [2.01, 2.01, 2.02, 2.04, 3.12], "Bader_charge": 1.69}, "O in place of N": {"distances_to_the_nearest_counter_ions_Å": [1.96, 1.96, 1.96, 2.01, 3.12], "Bader_charge": -1.8}, "from_the_first_part_to_the_second_Å": [-3.12, 0.0, 0.0], "furthest_move_of_a_host_atom": "N, by 0.18 Å"}, "deep_in_B": {"Mg in place of Al": {"distances_to_the_nearest_counter_ions_Å": [1.99, 1.99, 1.99, 2.09, 2.97], "Bader_charge": 1.7}, "O in place of N": {"distances_to_the_nearest_counter_ions_Å": [1.9, 1.9, 1.9, 2.09, 2.99], "Bader_charge": -1.79}, "from_the_first_part_to_the_second_Å": [-2.09, 0.0, 0.0], "furthest_move_of_a_host_atom": "N, by 0.13 Å"}, "at_the_lowest_of_the_wall's_places": {"Mg in place of Al": {"distances_to_the_nearest_counter_ions_Å": [1.99, 1.99, 1.99, 2.09, 2.97], "Bader_charge": 1.7}, "O in place of N": {"distances_to_the_nearest_counter_ions_Å": [1.9, 1.9, 1.9, 2.09, 2.99], "Bader_charge": -1.79}, "from_the_first_part_to_the_second_Å": [-2.09, 0.0, 0.0], "furthest_move_of_a_host_atom": "N, by 0.13 Å"}}, "from_the_last_filled_level_to_the_first_empty_one_on_the_k-mesh_deep_in_A_deep_in_B_and_at_the_lowest_place_eV": {"r²SCAN+rVV10": [5.35, 5.42, 5.4], "HSE06": [6.12, 6.19, 6.19], "with_the_walls_and_no_defect": {"r²SCAN+rVV10": 5.5, "HSE06": 6.26}}, "structure_in_r²SCAN+rVV10": {"about": "The atoms within 3.9 Å of the first-named part of the defect at the lowest of the wall's places, in Å from it.", "atoms": ["Mg 0.000 0.000 0.000", "N 0.538 -1.652 0.963", "N 0.537 1.652 0.963", "N 0.538 0.000 -1.918", "O -2.095 0.000 0.000", "N 2.972 0.000 0.001", "Al 2.394 -1.568 0.904", "Al 2.394 1.568 0.904", "Al 2.397 0.000 -1.813", "Al -0.056 -3.107 0.011", "Al -0.056 3.107 0.011", "Al -0.056 1.550 -2.708", "Al -0.056 -1.551 -2.708", "Al -0.060 -1.565 2.706", "Al -0.060 1.566 2.706", "Al -2.581 0.000 -1.836", "Al -2.584 -1.588 0.913", "Al -2.584 1.588 0.913", "N 0.504 0.000 3.572", "N 0.517 3.104 -1.795", "N 0.517 -3.104 -1.795", "N -1.962 -1.542 2.674", "N -1.962 1.542 2.674", "N -1.969 1.548 -2.675", "N -1.969 -1.548 -2.675", "N -1.971 -3.090 -0.006", "N -1.971 3.090 -0.006"]}, "run_times": ["r²SCAN+rVV10 relaxation of the unit cell in our DFT code, with starts or steps proposed by the learned potential PET-MAD, and its Berry phases (4 atoms): 26 s on 8 vCPUs (AMD EPYC).", "r²SCAN+rVV10 relaxations and elastic bands of a clean wall in our DFT code, with starts or steps proposed by the learned potential PET-MAD (36 atoms): 259 s on 8 vCPUs (AMD EPYC).", "r²SCAN+rVV10 single points in our DFT code, with a search for lower electronic states, 2 runs (36 to 216 atoms): 39 to 346 s each on 8 vCPUs (AMD EPYC).", "r²SCAN+rVV10 relaxations and elastic bands of the clean wall in the defect's cell, in our DFT code, with starts or steps proposed by the learned potential PET-MAD (216 atoms): 1,138 s on 16 vCPUs (AMD EPYC).", "r²SCAN+rVV10 relaxations of the defect with the wall at one place, in our DFT code, with starts or steps proposed by the learned potential PET-MAD, 6 runs (216 atoms): 133 to 253 s each on 16 vCPUs (AMD EPYC).", "r²SCAN+rVV10 relaxations in our DFT code, where the defect's forms at the wall's places differed, from each other's (216 atoms): 115 s on 16 vCPUs (AMD EPYC).", "r²SCAN+rVV10 elastic bands of one step of the wall, in our DFT code, with starts or steps proposed by the learned potential PET-MAD, 3 runs (216 atoms): 1,351 to 2,972 s each on 16 vCPUs (AMD EPYC, Intel Xeon).", "r²SCAN relaxation of the unit cell in our DFT code, with starts or steps proposed by the learned potential PET-MAD, and its Berry phases (4 atoms): 22 s on 8 vCPUs (AMD EPYC).", "r²SCAN single points in our DFT code, with a search for lower electronic states (216 atoms): 166 s on 8 vCPUs (AMD EPYC).", "PBEsol relaxation of the unit cell in our DFT code, with starts or steps proposed by the learned potential PET-MAD, and its Berry phases (4 atoms): 20 s on 8 vCPUs (AMD EPYC).", "PBEsol single points in our DFT code, with a search for lower electronic states (216 atoms): 149 s on 8 vCPUs (AMD EPYC).", "LDA relaxation of the unit cell in our DFT code, with starts or steps proposed by the learned potential PET-MAD, and its Berry phases (4 atoms): 17 s on 8 vCPUs (AMD EPYC).", "LDA single points in our DFT code, with a search for lower electronic states (216 atoms): 111 s on 8 vCPUs (AMD EPYC).", "HSE06 relaxation of the unit cell in our DFT code, with starts or steps proposed by the learned potential PET-MAD (4 atoms): 19 s on 8 vCPUs (AMD EPYC).", "HSE06 single points in our DFT code, with a search for lower electronic states, 2 runs (216 atoms): 57 to 101 s each on one H200.", "r²SCAN+rVV10 single points in our DFT code, with a search for lower electronic states (216 atoms): 266 s on 16 vCPUs (AMD EPYC).", "r²SCAN single points in our DFT code, with a search for lower electronic states (216 atoms): 332 s on 16 vCPUs (AMD EPYC).", "PBEsol single points in our DFT code, with a search for lower electronic states (216 atoms): 168 s on 16 vCPUs (AMD EPYC).", "LDA single points in our DFT code, with a search for lower electronic states (216 atoms): 278 s on 16 vCPUs (AMD EPYC)."]}